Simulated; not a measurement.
{"formula": "Ta4NbIr5", "space_group": "P4/mmm", "property": "electric field gradients and quadrupole couplings", "method": {"name": "r²SCAN", "program": "our DFT code", "known_error": "In our tests on 74 crystals, 83 quadrupole couplings of various elements lay typically 10% from the measured ones, and within 25% four times in five, though small ones can be far off."}, "notes": ["The gradients are for atoms at rest. Vzz is the tensor's principal value of largest size. A coupling is the size of eQVzz/h, for the isotope's tabulated quadrupole moment Q (Stone, IAEA, INDC(NDS)-0833, 2021). A site's number counts its element's sites in the structure's order. The gradients are calculated with harder PAW data than usual, which can change the gradients at elements other than Ir by about a tenth.", "Spin–orbit coupling is left out, which can move the gradients at and beside Ta and Ir. In our tests it moved some heavy elements' by next to nothing, and Bi's in Bi₂Se₃ by over half."], "caution": "Some of these results are doubtful; see the notes after them.", "values": {"sites": {"Ta1": {"Vzz_1e21_V_per_m2": 2.06, "asymmetry": 0.0, "isotope": "181Ta", "quadrupole_coupling_size_MHz": 158, "highest_NQR_line_MHz": 33.8}, "Ta2": {"Vzz_1e21_V_per_m2": 3.1, "asymmetry": 0.0, "isotope": "181Ta", "quadrupole_coupling_size_MHz": 238, "highest_NQR_line_MHz": 51.0}, "Nb": {"Vzz_1e21_V_per_m2": -0.66, "asymmetry": 0.0, "isotope": "93Nb", "quadrupole_coupling_size_MHz": 5.07, "highest_NQR_line_MHz": 0.846}}}, "structure": {"cell": {"a": 2.868, "c": 19.256}, "sites": [["Ta", "2g", 0, 0, 0.2001], ["Ta", "2g", 0, 0, 0.4001], ["Nb", "1a", 0, 0, 0], ["Ir", "1d", 0.5, 0.5, 0.5], ["Ir", "2h", 0.5, 0.5, 0.1017], ["Ir", "2h", 0.5, 0.5, 0.3001]], "relaxed_in": "r²SCAN", "starting_structure": "a calculated one from the Alexandria database"}, "ground_state": {"method": "r²SCAN", "program": "our DFT code", "energy_above_hull_meV_per_atom": 8, "magnetic_order": "none"}, "notes_on_the_results": {"notes": ["At Ir1, a coarser mesh of k-points changes the gradient by 14%.", "At Ir3, a coarser mesh of k-points changes the gradient by 6%.", "By Löwdin's projections, Ir1's d orbitals hold 7.91 electrons, and dxy + dx²−y² − (dxz + dyz)/2 − dz² is 0.00, with z along the axis of Vzz; Ir2's d orbitals hold 7.91 electrons, and dxy + dx²−y² − (dxz + dyz)/2 − dz² is 0.00, with z along the axis of Vzz; Ir3's d orbitals hold 7.92 electrons, and dxy + dx²−y² − (dxz + dyz)/2 − dz² is −0.01, with z along the axis of Vzz. These counts move charge from anions to cations, so they compare only between sites with like neighbours, and to about 0.03 electron. A positive imbalance makes Vzz more positive, but uneven p orbitals, which aren't counted, often outweigh it.", "The gradient at Ir1, Ir2 and Ir3 is less sure than the known error says. In our repeats of gradients over 0.3 × 10²¹ V/m² that passed our other checks, our DFT code's and VASP's sizes differed by over a quarter at 17 of 48 sites of Ni and 12 of 44 of Ir, against 4% of all others.", "At Ta1, Ta2 and Nb, a coarser mesh of k-points may change the gradient by up to a quarter, or by 0.04 × 10²¹ V/m² where it is small."]}, "run_times": {"this_property": ["Our DFT code, r²SCAN single point with electric field gradients (10 atoms, 2,352 k-points, 800 eV cutoff): 1.8 min on 16 vCPUs (Intel Xeon).", "Our DFT code, r²SCAN single point with electric field gradients (10 atoms, 1,156 k-points, 800 eV cutoff): 1.9 min on 4 vCPUs (AMD EPYC).", "Our DFT code, r²SCAN single point (10 atoms, 576 k-points): 19 s on 4 vCPUs (AMD EPYC).", "Together these used 37 vCPU-minutes."]}}